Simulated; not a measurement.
{"property": "hyperfine couplings of a paramagnetic defect, as ESR and ENDOR would see them", "host": "β-Ga₂O₃", "formula": "Ga2O3", "defect": "a vacancy of Ga", "symbol": "v_Ga", "charge": -1, "spin_S": "1", "lies_on": "site 1 of Ga's 2 kinds (4 O at a mean 1.84 Å in the crystal)", "method": "Every coupling is calculated by DFT, and not measured, in the plane-wave PAW program VASP 6.6.1 (a patched build), with the tensors as in Szász, Hornos, Marsman and Gali (Phys. Rev. B 88, 075202). Each is under its method's name: the screened hybrid HSE06; DD-PBE0, an unscreened hybrid with a share of 1/ε∞ = 0.265 of exact exchange (with ε∞ from r²SCAN in our DFT code); the meta-GGA r²SCAN; or the GGA PBEsol. With less exact exchange a trapped carrier tends to spread further. The cell has 170 sites, on r²SCAN's lattice from our DFT code, with the Γ point alone, a cutoff of 405 eV and the PAW files Ga_d_GW and O. The starting structure and the spin came from an earlier search over sites, shapes and spins, in r²SCAN and HSE06 in our DFT code. HSE06 relaxed it at that spin, aiming at forces under 0.05 eV/Å. Each method was then made self-consistent at that one structure and spin, from HSE06's orbitals. The contact term includes VASP's perturbative term for the core's polarisation at O, which VASP finds with a GGA's potential in every method. It leaves out the frozen core's polarisation at Ga. No zero-field splitting is given, since this method can't give one for spins on heavier atoms or on separate anions. The calculation is scalar-relativistic, with no spin–orbit coupling, and so has no g shift and no orbital term. It has no vibrations either. Nuclear spins, moments and abundances are from EasySpin's table, after Stone (IAEA INDC(NDS)-0658 and 0650).", "lab_check": "For nuclei other than transition-metal guests' own, the method passed its check against 73 measured couplings of 45 centres: HSE06's median error in a coupling's size was 7%, with 65 within 30%. DD-PBE0's was 7%, r²SCAN's 10% and PBEsol's 19%. HSE06's median error in 16 measured quadrupole couplings' sizes was 8%, and 58 of 71 centres had the point group of their source's model. Signs weren't checked, and many of the measured values were read from abstracts or from others' tables. Another 8 measured centres have no finished calculation.", "known_error": "In tests in HSE06 on a few centres, the largest coupling of the atom with the most spin changed by up to 7% in a cell twice as large (5 centres, in SiC, AlN, Si₃N₄ and HfO₂), by up to 3% with a higher cutoff and finer grids (9 centres), and by under 1% when relaxed further (10). In the first two of those tests, weaker couplings changed by up to 11% and 6%. All of those were at the Γ point. For five more centres in smaller cells of InGaZnO₄, In₂O₃ and ZnO, three of them at a mean-value point, the higher cutoff and finer grids changed none by over 4%. In narrower gaps the spin reaches further, and the errors are larger: for Se⁺ in Si, in PBEsol, 512 sites on a mesh changed the nearest Si's coupling by about 20%, and a weaker one by over a factor of two. Each PAW file was tested on a few small radicals or free ions, against all-electron X2C in PySCF in the same functional, with the coupling's operator by our own code. Each isotope below has VASP's error in a for the worst test with s-like spin, and for the worst with pure p or d spin, whose a comes from polarisation alone, where there was such a test. Those errors are percentages of the all-electron HSE06 value, and a positive one lies on the side away from zero. With p or d spin, much of r²SCAN's and PBEsol's difference from HSE06 in a is this error in the core's treatment, so b and the atoms' spins compare the functionals more fairly. The field gradients weren't tested in that way. Quadrupole couplings of B, Zn, Ga, Ge and In may be somewhat off. Searching 61 defects again, with three times the random moves, found a lower state at 7 of their 183 stable charges (4%).", "definitions": "Couplings are for H = S·A·I, with the state's whole spin S, and include the sign of the isotope's magnetic moment. The isotropic part a is the contact term. The axial part b is half of the dipolar principal value of largest size, so an axial tensor has a + 2b along its axis and a − b across it. At g = 2, 28.0 MHz splits a line by 1 mT. Vzz is the electric field gradient's principal value of largest size, and η is |Vxx − Vyy|/|Vzz|. In the methods other than HSE06, b and Vzz are from the principal values whose axes lie nearest to HSE06's. An atom's spin is the net spin, in electrons, of all the space that is nearer to it than to any other atom, so a vacancy's is shared among its neighbours. The parts by angular momentum are those within its PAW sphere, which misses much of a diffuse orbital and can take in some of a neighbour's. Places are in Å from the defect's middle. They and the axes are in the Cartesian frame of the primitive cell below. A small v is a vacancy.", "structure_in_HSE06": {"in_words": "One Ga lies between the sites, with 6 O at 1.97 to 2.03 Å. A 4-fold site of Ga is empty, 1.80 Å from the Ga. A 4-fold site of Ga is empty, 1.80 Å from the Ga. The two empty sites are 3.61 Å apart. A host's atom between the sites, with an empty site beside it, has sometimes just swung aside, with its bonds whole.", "atoms_as_element_x_y_z_spin": ["Ga 0.00 0.00 0.00 0.00", "O 0.35 -1.42 -1.31 0.01", "O -0.36 1.42 1.31 0.01", "O 0.35 1.43 -1.31 0.01", "O -0.36 -1.43 1.31 0.01", "O 1.23 -0.01 3.51 0.93", "O -1.23 0.01 -3.51 0.93", "O 2.02 0.00 0.20 0.00", "O -2.02 0.00 -0.20 0.00"]}, "spin_on_all_atoms_by_element": {"HSE06": {"Ga": -0.03, "O": 2.03}, "DD-PBE0": {"Ga": -0.03, "O": 2.03}, "r²SCAN": {"Ga": -0.04, "O": 2.04}, "PBEsol": {"Ga": -0.03, "O": 2.03}}, "isotopes": {"⁶⁹Ga": {"I": "3/2", "γ/2π_MHz/T": 10.248, "Q_barn": 0.171, "natural_abundance_percent": 60.108, "tests_on_radicals": {"with s-like spin": {"all_electron_a_in_HSE06_MHz": 1783, "VASP's_error_percent": {"HSE06": -1, "r²SCAN": -3, "PBEsol": 0}}, "with pure p spin": {"all_electron_a_in_HSE06_MHz": -310, "VASP's_error_percent": {"HSE06": 22, "r²SCAN": 31, "PBEsol": 5}}, "VASP's_error_in_b_in_HSE06_percent": -2}}, "¹⁷O": {"I": "5/2", "γ/2π_MHz/T": -5.774, "Q_barn": -0.0256, "natural_abundance_percent": 0.038, "tests_on_radicals": {"with s-like spin": {"all_electron_a_in_HSE06_MHz": -275, "VASP's_error_percent": {"HSE06": 3, "r²SCAN": 15, "PBEsol": 6}}, "with pure p spin": {"all_electron_a_in_HSE06_MHz": -58.8, "VASP's_error_percent": {"HSE06": 5, "r²SCAN": 69, "PBEsol": 19}}, "VASP's_error_in_b_in_HSE06_percent": 2}}}, "about_the_shells": "No symmetry was imposed on the runs. The approximate point group has those of the crystal's operations that keep the nearby atoms within 0.07 Å (0.2 Å in a flexible network, if its bonds match), and the main spins and their couplings within 15%, in HSE06 or on a mesh if one was run. Spins and tensors are averaged over it, since the supercell and its k-point often have less symmetry than the defect. Where they split like nuclei by more than that, the group found is too low. A shell is the nuclei of one element that lie about as far from the defect's middle and whose principal values match within about 5% of the largest, by symmetry or by chance. Its values are their mean, and its place, neighbours and axis are those of one of them. Only the defect's own atoms, those with the most spin and the most strongly coupled are given, and none that lies nearly as close to the defect's image in the next cell. The values are for one frozen structure, whose spin can be gathered on fewer atoms than ESR finds. A real centre that hops or tunnels between like distortions shows their average, and one on another of the host's sites may differ.", "approximate_point_group": "C2h", "shells": [{"nucleus": "⁶⁹Ga", "count": 1, "role": "the defect's own", "place_Å": "0.00 0.00 0.00", "from_the_nearest_atom_with_the_most_spin_Å": 3.72, "neighbours": "6 O at 1.97 to 2.03 Å", "spin_on_each_atom": {"HSE06": -0.001, "DD-PBE0": -0.001, "r²SCAN": -0.001, "PBEsol": -0.002}, "isotropic_a_MHz": {"HSE06": -1.82, "DD-PBE0": -1.72, "r²SCAN": -4.48, "PBEsol": -10.7}, "axial_b_MHz": {"HSE06": 0.38, "DD-PBE0": 0.38, "r²SCAN": 0.38, "PBEsol": 0.33}, "principal_values_in_HSE06_MHz": [-2.22, -2.18, -1.07], "axis_of_b_in_HSE06": "0.31 0.00 0.95", "quadrupole_coupling_eQVzz/h_MHz": {"HSE06": 20.0, "DD-PBE0": 20.1, "r²SCAN": 19.3, "PBEsol": 18.9}, "η_in_HSE06": 0.47}, {"nucleus": "¹⁷O", "count": 2, "role": "the one with the most spin in HSE06", "place_Å": "-1.23 0.01 -3.51", "neighbours": "2 Ga at 1.97 to 1.98 Å", "spin_on_each_atom": {"HSE06": 0.932, "DD-PBE0": 0.936, "r²SCAN": 0.887, "PBEsol": 0.757}, "spin_in_its_sphere_in_HSE06": {"s": 0.013, "p": 0.733}, "isotropic_a_MHz": {"HSE06": -23.7, "DD-PBE0": -24.4, "r²SCAN": -51.1, "PBEsol": -13.3}, "core's_part_of_a_in_HSE06_MHz": 58.0, "axial_b_MHz": {"HSE06": -67.7, "DD-PBE0": -68.0, "r²SCAN": -65.2, "PBEsol": -54.6}, "principal_values_in_HSE06_MHz": [-159, 44.6, 43.4], "axis_of_b_in_HSE06": "0.81 0.00 0.58", "quadrupole_coupling_eQVzz/h_MHz": {"HSE06": -14.7, "DD-PBE0": -14.8, "r²SCAN": -13.8, "PBEsol": -10.8}, "η_in_HSE06": 0.31}, {"nucleus": "⁶⁹Ga", "count": 4, "place_Å": "-0.78 -1.55 -4.63", "from_the_nearest_atom_with_the_most_spin_Å": 1.97, "neighbours": "6 O at 1.92 to 2.09 Å", "spin_on_each_atom": {"HSE06": -0.006, "DD-PBE0": -0.006, "r²SCAN": -0.007, "PBEsol": -0.005}, "spin_in_its_sphere_in_HSE06": {"s": -0.005, "p": -0.007, "d": 0.002}, "isotropic_a_MHz": {"HSE06": -43.2, "DD-PBE0": -42.8, "r²SCAN": -45.8, "PBEsol": -46.9}, "axial_b_MHz": {"HSE06": -0.22, "DD-PBE0": -0.24, "r²SCAN": -0.25, "PBEsol": 0.07}, "principal_values_in_HSE06_MHz": [-43.6, -43.1, -42.8], "axis_of_b_in_HSE06": "0.20 0.85 0.50", "quadrupole_coupling_eQVzz/h_MHz": {"HSE06": 12.1, "DD-PBE0": 12.2, "r²SCAN": 11.5, "PBEsol": 11.1}, "η_in_HSE06": 0.14}, {"nucleus": "¹⁷O", "count": 4, "place_Å": "-2.70 -1.50 -5.26", "from_the_nearest_atom_with_the_most_spin_Å": 2.74, "neighbours": "4 Ga at 1.88 to 2.10 Å", "spin_on_each_atom": {"HSE06": 0.024, "DD-PBE0": 0.024, "r²SCAN": 0.031, "PBEsol": 0.042}, "spin_in_its_sphere_in_HSE06": {"s": 0.001, "p": 0.022}, "isotropic_a_MHz": {"HSE06": -2.22, "DD-PBE0": -2.29, "r²SCAN": -2.7, "PBEsol": -1.07}, "core's_part_of_a_in_HSE06_MHz": 1.85, "axial_b_MHz": {"HSE06": -2.38, "DD-PBE0": -2.32, "r²SCAN": -2.95, "PBEsol": -3.63}, "principal_values_in_HSE06_MHz": [-6.99, 0.17, 0.15], "axis_of_b_in_HSE06": "0.50 0.54 0.68", "quadrupole_coupling_eQVzz/h_MHz": {"HSE06": -2.28, "DD-PBE0": -2.27, "r²SCAN": -2.14, "PBEsol": -2.14}, "η_in_HSE06": 0.4}, {"nucleus": "⁶⁹Ga", "count": 2, "place_Å": "0.71 0.01 -7.32", "from_the_nearest_atom_with_the_most_spin_Å": 4.28, "neighbours": "4 O at 1.82 to 1.86 Å", "spin_on_each_atom": {"HSE06": 0.0, "DD-PBE0": 0.0, "r²SCAN": 0.0, "PBEsol": 0.0}, "isotropic_a_MHz": {"HSE06": -2.04, "DD-PBE0": -1.95, "r²SCAN": -2.96, "PBEsol": -3.93}, "axial_b_MHz": {"HSE06": 0.18, "DD-PBE0": 0.18, "r²SCAN": 0.21, "PBEsol": 0.22}, "principal_values_in_HSE06_MHz": [-2.27, -2.17, -1.69], "axis_of_b_in_HSE06": "-0.58 0.00 0.82", "quadrupole_coupling_eQVzz/h_MHz": {"HSE06": 15.8, "DD-PBE0": 15.8, "r²SCAN": 15.3, "PBEsol": 15.0}, "η_in_HSE06": 0.79}, {"nucleus": "⁶⁹Ga", "count": 4, "place_Å": "-4.05 -1.52 -3.96", "from_the_nearest_atom_with_the_most_spin_Å": 3.24, "neighbours": "4 O at 1.82 to 1.88 Å", "spin_on_each_atom": {"HSE06": -0.001, "DD-PBE0": -0.001, "r²SCAN": -0.001, "PBEsol": -0.001}, "isotropic_a_MHz": {"HSE06": -1.53, "DD-PBE0": -1.51, "r²SCAN": -1.8, "PBEsol": -2.39}, "axial_b_MHz": {"HSE06": 0.2, "DD-PBE0": 0.2, "r²SCAN": 0.2, "PBEsol": 0.19}, "principal_values_in_HSE06_MHz": [-1.77, -1.7, -1.13], "axis_of_b_in_HSE06": "0.81 0.53 0.24", "quadrupole_coupling_eQVzz/h_MHz": {"HSE06": 15.5, "DD-PBE0": 15.5, "r²SCAN": 15.2, "PBEsol": 15.2}, "η_in_HSE06": 0.59}, {"nucleus": "⁶⁹Ga", "count": 2, "place_Å": "-2.53 -0.01 -6.72", "from_the_nearest_atom_with_the_most_spin_Å": 3.47, "neighbours": "6 O at 1.93 to 2.10 Å", "spin_on_each_atom": {"HSE06": -0.001, "DD-PBE0": -0.001, "r²SCAN": -0.001, "PBEsol": -0.001}, "isotropic_a_MHz": {"HSE06": -1.06, "DD-PBE0": -1.02, "r²SCAN": -1.77, "PBEsol": -2.84}, "axial_b_MHz": {"HSE06": 0.21, "DD-PBE0": 0.21, "r²SCAN": 0.21, "PBEsol": 0.17}, "principal_values_in_HSE06_MHz": [-1.4, -1.14, -0.64], "axis_of_b_in_HSE06": "0.42 0.00 0.91", "quadrupole_coupling_eQVzz/h_MHz": {"HSE06": 12.8, "DD-PBE0": 12.8, "r²SCAN": 12.4, "PBEsol": 12.3}, "η_in_HSE06": 0.12}], "agreement_between_methods": {"about": "Each is against HSE06. The overlap is 1 − Σ|s − s′|/Σ(|s| + |s′|) over all atoms, and is 1 where their spins are the same. The counts and the mean are over the shells above that have a principal value of 5 MHz or more in HSE06, and the mean is of the changes' sizes, in the principal value whose axis lies nearest to that of HSE06's largest. DD-PBE0 has nearly HSE06's share of exact exchange in this host, so their agreement is little test.", "DD-PBE0": {"overlap_of_the_atoms'_spins": 1.0, "shells_with_the_same_sign_of_a": "3 of 3", "same_strongest_shell": true, "mean_change_in_the_largest_principal_value_percent": 1}, "r²SCAN": {"overlap_of_the_atoms'_spins": 0.95, "shells_with_the_same_sign_of_a": "3 of 3", "same_strongest_shell": true, "mean_change_in_the_largest_principal_value_percent": 14}, "PBEsol": {"overlap_of_the_atoms'_spins": 0.83, "shells_with_the_same_sign_of_a": "3 of 3", "same_strongest_shell": true, "mean_change_in_the_largest_principal_value_percent": 16}}, "host_crystal": {"space_group": "C2/m", "primitive_cell_Å": ["0.0000 3.0398 0.0000", "-1.3888 0.0000 5.6410", "6.1283 -1.5199 0.0022"], "supercell_matrix": [[-2, -2, -1], [-4, 1, 0], [1, -1, -2]], "nearest_image_Å": 12.6}, "run_times": ["a rough start in PBEsol or PBEsol+U, an HSE06 relaxation, and the couplings in HSE06 and then in the three other methods, in VASP (169 atoms): 6,668 s on 32 vCPUs (AMD EPYC)."]}